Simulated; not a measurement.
{"series": "The ions of Fe(dmbd)(CO)ₙ, in the gas", "what_changes": "the number of CO ligands, n", "about": "These values are gathered from the members' own records, and the series may have further members that aren't given here. A pair of members is compared in the methods that have both. The methods disagree on it if two put it in opposite orders, each by more than any stated margin, and it's otherwise too close to tell if one is within that margin. Signs are counted likewise. A percentage is null where the mean size is within the margin. Agreement between methods doesn't show that they're right.", "quantities": [{"quantity": "the vertical ionisation energy, in eV", "methods_and_checks": ["Single points in PySCF, in a triple-zeta basis with diffuse functions (quadruple zeta for CCSD(T)), on ωB97X-D3(BJ) structures, with a shared spin–orbit shift and, unless the value is vertical, zero-point energy. A member may never have been made. The check that follows covers only the members that are marked as within it. On 24 measured vertical ionisation energies of transition metals' compounds (d⁰ and d¹⁰ halides and oxides, metallocenes and two carbonyls), ωB97M-V is off by a mean of 0.22 eV (2.3%), which passes the limit of 5% that was set beforehand, as do its trends."], "members": [{"member": "Fe(dmbd)", "note": "In ωB97M-V, Fe(dmbd)⁺ at the neutral's structure is a mixture of spins (⟨S²⟩ is 4.12, against 3.75 for a pure quartet), and no energy is corrected for that.", "ωB97M-V": 6.36, "PBE0-D3(BJ)": 6.49, "r²SCAN-D4": 6.54, "B2GP-PLYP-D3(BJ)": 6.56, "CCSD(T)": 6.61}, {"member": "Fe(dmbd)(CO)2", "note": "The methods disagree on the spin of Fe(dmbd)(CO)2: the singlet is lower in r²SCAN-D4 and B2GP-PLYP-D3(BJ), by up to 0.96 eV. The relaxed Fe(dmbd)(CO)2 is taken as the triplet in every method. In the reference determinant of B2GP-PLYP-D3(BJ), Fe(dmbd)(CO)2⁺ at the neutral's structure is a mixture of spins (⟨S²⟩ is 4.18, against 3.75 for a pure quartet), which makes B2GP-PLYP-D3(BJ) less sure. Its own record has more doubts.", "ωB97M-V": 7.2, "PBE0-D3(BJ)": 7.29, "r²SCAN-D4": 7.58, "B2GP-PLYP-D3(BJ)": 7.5}, {"member": "Fe(dmbd)(CO)3", "note": "The double hybrid lies 0.63 eV outside the other functionals' range for this value. Either side may be wrong, as where one determinant describes a species badly.", "ωB97M-V": 7.78, "PBE0-D3(BJ)": 7.83, "r²SCAN-D4": 8.0, "B2GP-PLYP-D3(BJ)": 8.64}], "agreement": {"margin": 0.05, "all methods": {"on_each_member's_sign": {"agree": 3, "disagree": 0}, "on_each_pair's_order": {"agree": 3, "disagree": 0}}, "PBE0-D3(BJ) against ωB97M-V": {"on_each_member's_sign": {"agree": 3, "disagree": 0}, "on_each_pair's_order": {"agree": 3, "disagree": 0}, "mean_difference": 0.09, "mean_absolute_difference_as_percent_of_the_mean_size": 1.3, "mean_absolute_difference_in_changes_between_members_as_percent_of_their_mean_size": 5.6}, "r²SCAN-D4 against ωB97M-V": {"on_each_member's_sign": {"agree": 3, "disagree": 0}, "on_each_pair's_order": {"agree": 3, "disagree": 0}, "mean_difference": 0.26, "mean_absolute_difference_as_percent_of_the_mean_size": 3.7, "mean_absolute_difference_in_changes_between_members_as_percent_of_their_mean_size": 14.1}, "B2GP-PLYP-D3(BJ) against ωB97M-V": {"on_each_member's_sign": {"agree": 3, "disagree": 0}, "on_each_pair's_order": {"agree": 3, "disagree": 0}, "mean_difference": 0.453, "mean_absolute_difference_as_percent_of_the_mean_size": 6.4, "mean_absolute_difference_in_changes_between_members_as_percent_of_their_mean_size": 46.5}}}, {"quantity": "the adiabatic ionisation energy, in eV", "methods_and_checks": ["Single points in PySCF, in a triple-zeta basis with diffuse functions (quadruple zeta for CCSD(T)), on ωB97X-D3(BJ) structures, with a shared spin–orbit shift and, unless the value is vertical, zero-point energy. A member may never have been made. Each ion has the lowest form that any start reached. Other isomers weren't searched for, and may lie lower. The check that follows covers only the members that are marked as within it. On 23 measured adiabatic ionisation energies of transition metals' compounds (small oxides, carbonyls, Cp compounds and three monofluorides), ωB97M-V is off by a mean of 0.22 eV (2.9%), which passes the limit of 5% that was set beforehand, as do its trends."], "members": [{"member": "Fe(dmbd)", "note": "In the reference determinant of B2GP-PLYP-D3(BJ), Fe(dmbd)⁺ is a mixture of spins (⟨S²⟩ is 4.30, against 3.75 for a pure quartet), which makes B2GP-PLYP-D3(BJ) less sure.", "ωB97M-V": 5.92, "PBE0-D3(BJ)": 6.15, "r²SCAN-D4": 6.25, "B2GP-PLYP-D3(BJ)": 6.13, "CCSD(T)": 6.23}, {"member": "Fe(dmbd)(CO)2", "note": "The methods disagree on the spin of Fe(dmbd)(CO)2: the singlet is lower in r²SCAN-D4 and B2GP-PLYP-D3(BJ), by up to 0.96 eV. The relaxed Fe(dmbd)(CO)2 is taken as the triplet in every method. In the reference determinant of B2GP-PLYP-D3(BJ), Fe(dmbd)(CO)2 is a mixture of spins (⟨S²⟩ is 2.72, against 2.00 for a pure triplet), which makes B2GP-PLYP-D3(BJ) less sure. Its own record has more doubts.", "ωB97M-V": 6.45, "PBE0-D3(BJ)": 6.53, "r²SCAN-D4": 6.67, "B2GP-PLYP-D3(BJ)": 6.11}, {"member": "Fe(dmbd)(CO)3", "note": "The double hybrid lies 0.67 eV outside the other functionals' range for this value. Either side may be wrong, as where one determinant describes a species badly.", "ωB97M-V": 7.06, "PBE0-D3(BJ)": 7.23, "r²SCAN-D4": 7.5, "B2GP-PLYP-D3(BJ)": 8.16}], "agreement": {"margin": 0.05, "all methods": {"on_each_member's_sign": {"agree": 3, "disagree": 0}, "on_each_pair's_order": {"agree": 2, "disagree": 0, "too_close_to_tell": 1}}, "PBE0-D3(BJ) against ωB97M-V": {"on_each_member's_sign": {"agree": 3, "disagree": 0}, "on_each_pair's_order": {"agree": 3, "disagree": 0}, "mean_difference": 0.16, "mean_absolute_difference_as_percent_of_the_mean_size": 2.5, "mean_absolute_difference_in_changes_between_members_as_percent_of_their_mean_size": 13.2}, "r²SCAN-D4 against ωB97M-V": {"on_each_member's_sign": {"agree": 3, "disagree": 0}, "on_each_pair's_order": {"agree": 3, "disagree": 0}, "mean_difference": 0.33, "mean_absolute_difference_as_percent_of_the_mean_size": 5.1, "mean_absolute_difference_in_changes_between_members_as_percent_of_their_mean_size": 19.3}, "B2GP-PLYP-D3(BJ) against ωB97M-V": {"on_each_member's_sign": {"agree": 3, "disagree": 0}, "on_each_pair's_order": {"agree": 2, "disagree": 0, "too_close_to_tell": 1}, "mean_difference": 0.323, "mean_absolute_difference_as_percent_of_the_mean_size": 8.5, "mean_absolute_difference_in_changes_between_members_as_percent_of_their_mean_size": 126.3}}}, {"quantity": "the adiabatic electron affinity, in eV", "methods_and_checks": ["Single points in PySCF, in a triple-zeta basis with diffuse functions (quadruple zeta for CCSD(T)), on ωB97X-D3(BJ) structures, with a shared spin–orbit shift and, unless the value is vertical, zero-point energy. A member may never have been made. Each ion has the lowest form that any start reached. Other isomers weren't searched for, and may lie lower. The check that follows covers only the members that are marked as within it. On 36 measured adiabatic electron affinities of transition metals' compounds (mostly oxides and carbonyls, with only two halides), ωB97M-V is off by a mean of 0.20 eV (9.8%), which passes the limit of 12% that was set beforehand, as do its trends."], "members": [{"member": "Fe(dmbd)", "note": "The methods disagree on the spin of Fe(dmbd)⁻: the quartet is lower in ωB97M-V, by up to 0.08 eV. The relaxed Fe(dmbd)⁻ is taken as the sextet in every method. In ωB97M-V the relaxed Fe(dmbd)⁻ is 0.05 eV higher than at the neutral's structure, so it isn't that method's lowest form.", "ωB97M-V": 0.48, "PBE0-D3(BJ)": 0.53, "r²SCAN-D4": 0.54, "B2GP-PLYP-D3(BJ)": 0.55, "CCSD(T)": 0.64}, {"member": "Fe(dmbd)(CO)2", "note": "The methods disagree on the spin of Fe(dmbd)(CO)2: the singlet is lower in r²SCAN-D4 and B2GP-PLYP-D3(BJ), by up to 0.96 eV. The relaxed Fe(dmbd)(CO)2 is taken as the triplet in every method. In the reference determinant of B2GP-PLYP-D3(BJ), Fe(dmbd)(CO)2 is a mixture of spins (⟨S²⟩ is 2.72, against 2.00 for a pure triplet), which makes B2GP-PLYP-D3(BJ) less sure. Its own record has more doubts.", "ωB97M-V": 1.43, "PBE0-D3(BJ)": 1.59, "r²SCAN-D4": 1.92, "B2GP-PLYP-D3(BJ)": 1.96}, {"member": "Fe(dmbd)(CO)3", "note": "Fe(dmbd)(CO)3⁻ has 1 stretched or broken Fe–C bond (3.49 Å). So this value isn't comparable with an intact ion's. The double hybrid lies 1.27 eV outside the other functionals' range for this value. Either side may be wrong, as where one determinant describes a species badly. In the reference determinant of B2GP-PLYP-D3(BJ), Fe(dmbd)(CO)3⁻ is a mixture of spins (⟨S²⟩ is 1.92, against 0.75 for a pure doublet), which makes B2GP-PLYP-D3(BJ) less sure.", "ωB97M-V": 0.49, "PBE0-D3(BJ)": 0.75, "r²SCAN-D4": 0.84, "B2GP-PLYP-D3(BJ)": -0.79}], "agreement": {"margin": 0.05, "all methods": {"on_each_member's_sign": {"agree": 2, "disagree": 1}, "on_each_pair's_order": {"agree": 2, "disagree": 1}}, "PBE0-D3(BJ) against ωB97M-V": {"on_each_member's_sign": {"agree": 3, "disagree": 0}, "on_each_pair's_order": {"agree": 2, "disagree": 0, "too_close_to_tell": 1}, "mean_difference": 0.157, "mean_absolute_difference_as_percent_of_the_mean_size": 19.6, "mean_absolute_difference_in_changes_between_members_as_percent_of_their_mean_size": 22.1}, "r²SCAN-D4 against ωB97M-V": {"on_each_member's_sign": {"agree": 3, "disagree": 0}, "on_each_pair's_order": {"agree": 2, "disagree": 0, "too_close_to_tell": 1}, "mean_difference": 0.3, "mean_absolute_difference_as_percent_of_the_mean_size": 37.5, "mean_absolute_difference_in_changes_between_members_as_percent_of_their_mean_size": 45.3}, "B2GP-PLYP-D3(BJ) against ωB97M-V": {"on_each_member's_sign": {"agree": 2, "disagree": 1}, "on_each_pair's_order": {"agree": 2, "disagree": 0, "too_close_to_tell": 1}, "mean_difference": -0.227, "mean_absolute_difference_as_percent_of_the_mean_size": 78.3, "mean_absolute_difference_in_changes_between_members_as_percent_of_their_mean_size": 190.5}}}, {"quantity": "the peak of the total cross section for ionisation by electrons, in Å²", "methods_and_checks": ["The binary-encounter-Bethe (BEB) model, on PySCF's Hartree–Fock orbitals with its threshold moved to DFT's ionisation energy, or on G₀W₀'s levels from ωB97X-D3(BJ). Both have core potentials beyond Ne. On 1 measured peak cross section of a transition metal's compound, BEB on Hartree–Fock's levels is off by 0.30 Å² (2.0%), but that is too few to judge."], "members": [{"member": "Fe(dmbd)", "BEB on Hartree–Fock's levels": 18.1, "BEB on G₀W₀'s levels": 21.1}, {"member": "Fe(dmbd)(CO)2", "note": "The methods disagree on the spin of Fe(dmbd)(CO)2: the singlet is lower in r²SCAN-D4 and B2GP-PLYP-D3(BJ), by up to 0.96 eV. The relaxed Fe(dmbd)(CO)2 is taken as the triplet in every method. In the reference determinant of B2GP-PLYP-D3(BJ), Fe(dmbd)(CO)2 is a mixture of spins (⟨S²⟩ is 2.72, against 2.00 for a pure triplet), which makes B2GP-PLYP-D3(BJ) less sure.", "BEB on Hartree–Fock's levels": 21.9, "BEB on G₀W₀'s levels": 26.5}, {"member": "Fe(dmbd)(CO)3", "BEB on Hartree–Fock's levels": 24.0, "BEB on G₀W₀'s levels": 28.8}], "agreement": {"BEB on G₀W₀'s levels against BEB on Hartree–Fock's levels": {"on_each_member's_sign": {"agree": 3, "disagree": 0}, "on_each_pair's_order": {"agree": 3, "disagree": 0}, "mean_difference": 4.13, "mean_absolute_difference_as_percent_of_the_mean_size": 19.4, "mean_absolute_difference_in_changes_between_members_as_percent_of_their_mean_size": 30.5}}}, {"quantity": "the mean static electronic polarisability, in Å³", "methods_and_checks": ["ωB97M-V without its VV10 term, in PySCF, with all electrons in x2c-TZVPPall and diffuse functions. The polarisability is the electronic part alone, from the dipole in small static fields. The check that follows covers only the members that are marked as within it. On 16 measured polarisabilities (of hydrides, halides, three metallocenes and OsO4), ωB97M-V is off by a mean of 0.31 Å³ (3.6%), which passes the limit of 6% that was set beforehand, as do its trends."], "members": [{"member": "Fe(dmbd)", "ωB97M-V": 18.2}, {"member": "Fe(dmbd)(CO)2", "note": "The methods disagree on the spin of Fe(dmbd)(CO)2: the singlet is lower in r²SCAN-D4 and B2GP-PLYP-D3(BJ), by up to 0.96 eV. The relaxed Fe(dmbd)(CO)2 is taken as the triplet in every method. In the reference determinant of B2GP-PLYP-D3(BJ), Fe(dmbd)(CO)2 is a mixture of spins (⟨S²⟩ is 2.72, against 2.00 for a pure triplet), which makes B2GP-PLYP-D3(BJ) less sure.", "ωB97M-V": 20.2}, {"member": "Fe(dmbd)(CO)3", "ωB97M-V": 20.9}]}]}